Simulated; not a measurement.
{"formula": "C10H12AgF3N2O2", "space_group": "P-1", "property": "relaxed structure and formation energy", "method": {"name": "r²SCAN+rVV10", "program": "dft", "known_error": "On molecular and organic crystals with hydrogen in our tests, none with a Hubbard U, it put 14 formation energies 0.1 eV per atom below their measured enthalpies, and made volumes 5% too small, on average. Its competing phases and elements may have used one too. Put on one zero, their energies agreed within 0.13 meV per atom in nine of ten, but about one magnetic run in fifty ended in another state."}, "notes": ["The hull is built from a list of measured and predicted phases of these elements, in the same method. Most of those were relaxed by a learned potential and then loosely by DFT, which in a few left the potential's cell as it was.", "In our tests the cohesive energies of 22 transition metals missed by 0.4 eV per atom on average, and a compound carries its elements' errors in proportion.", "The formation energy leaves out zero-point energy, which matters with so much hydrogen.", "An organic compound can lie far above the hull and still keep, since its bonds change only over high barriers.", "The groups are judged by their atoms' distances, and leave out bonds to metals.", "A label such as C1 counts that element's sites, in the structure's order.", "The formation energy is relative to fcc Ag, graphite, O₂ molecules, N₂ molecules, H₂ molecules and F₂ molecules.", "Our list of phases has no other structure of this formula, so none was compared.", "r²SCAN+rVV10 puts Cu's and Ag's filled d levels too high, so such a compound's gap is typically 0.6 to 1.1 eV too narrow, and can close."], "structure": {"cell": {"a": 8.987, "b": 8.628, "c": 9.433, "alpha": 114.51, "beta": 117.9, "gamma": 93.98}, "sites": [["Ag", "2i", 0.1069, 0.1195, 0.2634], ["C", "2i", 0.113, 0.6252, 0.6827], ["C", "2i", 0.1532, 0.4722, 0.5993], ["C", "2i", 0.1656, 0.278, 0.0106], ["C", "2i", 0.1911, 0.9275, 0.5077], ["C", "2i", 0.2252, 0.4765, 0.1659], ["C", "2i", 0.2334, 0.7683, 0.882], ["C", "2i", 0.3164, 0.4362, 0.7078], ["C", "2i", 0.3525, 0.9654, 0.5029], ["C", "2i", 0.4908, 0.1469, 0.278], ["C", "2i", 0.4954, 0.0694, 0.394], ["O", "2i", 0.0556, 0.1703, 0.0027], ["O", "2i", 0.2355, 0.2465, 0.9208], ["N", "2i", 0.0392, 0.3508, 0.4176], ["N", "2i", 0.3508, 0.0345, 0.3988], ["H", "2i", 0.0768, 0.933, 0.3969], ["H", "2i", 0.1568, 0.7935, 0.489], ["H", "2i", 0.2135, 1.0249, 0.6418], ["H", "2i", 0.1765, 0.763, 0.9608], ["H", "2i", 0.2437, 0.9001, 0.892], ["H", "2i", 0.3018, 0.3931, 0.7962], ["H", "2i", 0.3383, 0.3297, 0.6134], ["H", "2i", 0.3658, 0.7569, 0.9462], ["H", "2i", 0.3552, 0.1392, 0.188], ["H", "2i", 0.4349, 0.5554, 0.7997], ["H", "2i", 0.4245, 0.7119, 0.6341], ["H", "2i", 0.46, 0.9248, 0.8078], ["F", "2i", 0.0907, 0.5231, 0.18], ["F", "2i", 0.3004, 0.5974, 0.1445], ["F", "2i", 0.348, 0.4974, 0.3332]], "relaxed_in": "r²SCAN+rVV10", "before_relaxation": {"source": "a measured one from the Crystallography Open Database", "space_group": "P-1", "cell": {"a": 9.059, "b": 9.123, "c": 9.61, "alpha": 117.55, "beta": 116.43, "gamma": 91.47}, "sites": [["Ag", "2i", 0.1079, 0.1097, 0.2594], ["C", "2i", 0.1089, 0.6222, 0.6791], ["C", "2i", 0.1441, 0.4669, 0.5944], ["C", "2i", 0.1701, 0.2614, 0.0094], ["C", "2i", 0.1902, 0.9297, 0.4982], ["C", "2i", 0.2199, 0.4522, 0.1613], ["C", "2i", 0.227, 0.7596, 0.8764], ["C", "2i", 0.3004, 0.4271, 0.6983], ["C", "2i", 0.3531, 0.9666, 0.4993], ["C", "2i", 0.4977, 0.1404, 0.2895], ["C", "2i", 0.4991, 0.0669, 0.4003], ["O", "2i", 0.0724, 0.1602, 0.0079], ["O", "2i", 0.2324, 0.2299, 0.9143], ["N", "2i", 0.035, 0.3471, 0.4161], ["N", "2i", 0.3541, 0.0333, 0.4006], ["H", "2i", 0.099, 0.927, 0.403], ["H", "2i", 0.16, 0.823, 0.479], ["H", "2i", 0.208, 0.998, 0.613], ["H", "2i", 0.218, 0.744, 0.959], ["H", "2i", 0.226, 0.869, 0.9], ["H", "2i", 0.287, 0.405, 0.775], ["H", "2i", 0.328, 0.342, 0.628], ["H", "2i", 0.34, 0.763, 0.919], ["H", "2i", 0.386, 0.135, 0.216], ["H", "2i", 0.395, 0.52, 0.778], ["H", "2i", 0.423, 0.751, 0.64], ["H", "2i", 0.466, 0.926, 0.79], ["F", "2i", 0.0867, 0.4995, 0.1749], ["F", "2i", 0.2924, 0.564, 0.1417], ["F", "2i", 0.3339, 0.4783, 0.3247]]}}, "values": {"formation_energy_eV_per_atom": -0.441, "energy_above_hull_meV_per_atom": 264, "cohesive_energy_eV_per_atom": 4.65, "band_gap_eV": 2.58, "gap_is_direct": false, "least_direct_gap_eV": 2.59, "density_g_per_cm3": 2.13, "volume_Å3_per_atom": 9.26, "magnetic_order": "none", "covalent_groups_of_non_metals_per_formula_unit": {"C8H12N2": 1, "C2F3O2": 1}, "dimensions_of_bonding": 2, "is_polar": false, "nearest_neighbours_Å": {"C–H": 1.09, "C–O": 1.23, "C–F": 1.34, "C–N": 1.34, "Ag–N": 2.25}, "neighbours": {"Ag": "2 N at 2.25 and 2.31 Å and 2 O at 2.35 and 2.51 Å [AgN₂O₂, with angles of 76 to 136°]", "C1, C2, C8 and C10": "1 N at 1.34 Å and 2 C at 1.40 to 1.49 Å", "C3": "2 O at 1.23 and 1.26 Å (130° apart) and 1 C at 1.56 Å", "C4, C6, C7 and C9": "3 H at 1.09 to 1.10 Å and 1 C at 1.49 Å", "C5": "3 F (1 at 1.34, 1 at 1.35 and 1 at 1.36 Å) and 1 C at 1.56 Å", "O1": "1 C at 1.26 Å and 2 Ag at 2.35 and 2.51 Å", "O2": "1 C at 1.23 Å", "N1 and N2": "2 C at 1.34 Å (119 to 120° apart) and 1 Ag at 2.25 to 2.31 Å", "H1, H2, H3, H4, H5, H6, H7, H8, H9, H10, H11 and H12": "1 C at 1.09 to 1.10 Å", "F1, F2 and F3": "1 C at 1.34 to 1.36 Å"}, "shortest_distances_of_other_pairs_Å": {"Ag–Ag": 3.83}, "lowest_mixture_of_other_formulas": [{"formula": "NH4HF2", "space_group": "Pmna", "share_of_atoms": 0.333, "formation_energy_eV_per_atom": -1.183, "structure_is_from": "the Materials Project"}, {"formula": "C", "share_of_atoms": 0.325}, {"formula": "H2O", "space_group": "R-3", "share_of_atoms": 0.125, "formation_energy_eV_per_atom": -1.067, "structure_is_from": "the Materials Project"}, {"formula": "NH4F", "space_group": "P-43m", "share_of_atoms": 0.1, "formation_energy_eV_per_atom": -0.962, "structure_is_from": "our own calculations"}, {"formula": "NH4HCO3", "space_group": "Pccn", "share_of_atoms": 0.083, "formation_energy_eV_per_atom": -0.965, "structure_is_from": "the Materials Project"}, {"formula": "Ag", "share_of_atoms": 0.033}], "energy_above_that_mixture_meV_per_atom": 264}, "measured": ["Measured at 223 K: a = 9.059 Å, b = 9.123 Å, c = 9.610 Å, α = 117.55°, β = 116.43° and γ = 91.47° (Brammer et al., Chemical communications (Cambridge, England), 2001; COD 7125529). The relaxed volume is 7.9% smaller. In the measured cell, the relaxed fractional coordinates put every atom but H within 0.30 Å of its measured place, and every H within 0.43 Å. A measured place of H is often rough, above all where it was found with X-rays, which hardly see H and put it too near the atom that it is bonded to."], "notes_on_the_results": {"notes": ["DFT reaches this structure both by itself and after a learned potential has taken the relaxation's first steps. No distortion of lower symmetry was looked for, except any that an order of spins or orbitals brings, so the crystal may be unstable against one.", "Its volume ends 8% smaller than in the measured structure from which it began. The calculation leaves out thermal and zero-point expansion.", "Through its 2 O and 2 N, Ag shares an edge with 1 Ag. That count leaves out C and F.", "The strongest bonds, judged by their lengths, form layers, and the shortest contact between those is O–H at 2.26 Å. Between atoms other than H it is F–F at 2.82 Å.", "The NH₄F in the mixture lies 11 meV per atom below a measured form, which is in space group P6_3mc (COD 2107259).", "No moments survive from a start with parallel spins.", "The band gap is indirect, from the zone-boundary point k = (0.5, 0.5, −0.5) to Γ. The least direct gap lies at Γ. Here k is in the reciprocal axes of the conventional cell."]}, "run_times": {"relaxation_and_ground_state": ["The learned potential PET-MAD, first guess at the structure, which DFT may not use (60 atoms): 48 s on 4 vCPUs (AMD EPYC).", "r²SCAN+rVV10 single point, 2 runs (60 atoms, 3×3×3 k-mesh, spin-polarised): 23 to 24 s each on 16 vCPUs (AMD EPYC).", "r²SCAN+rVV10 relaxation, 4 runs (60 atoms): from 24 s (18 k-points, 8 steps) to 52 s (3×3×3 k-mesh, 14 steps) on 16 vCPUs (AMD EPYC), summing to 2.2 min.", "r²SCAN+rVV10 single point with band energies, 2 runs (60 atoms, 3×3×3 k-mesh): 21 s (bands at 29 k-points) and 37 s (bands at 120 k-points) on 16 vCPUs (AMD EPYC).", "Together these used 67 vCPU-minutes."]}}